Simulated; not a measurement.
{"formula": "ScMn11B", "space_group": "P1", "property": "electric field gradients and quadrupole couplings", "method": {"name": "r²SCAN", "program": "dft", "known_error": "In our tests on 74 crystals, none a known magnet or with a U, 83 quadrupole couplings lay typically 10% from the measured ones, but small ones can be far off, and in four salts with nearly degenerate d orbitals Fe's Mössbauer splittings were mostly 1.6 to 3 times too large."}, "notes": ["The gradients are for atoms at rest. Vzz is the tensor's principal value of largest size. A coupling is the size of eQVzz/h, for the isotope's tabulated quadrupole moment Q (Stone, IAEA, INDC(NDS)-0833, 2021). A site's number counts its element's sites in the structure's order.", "The gradients are those of the magnetic state, whose order, uneven filling of the orbitals or slight distortion can give a site a gradient or an asymmetry that the structure's symmetry forbids. Where it makes a site's atoms differ, the largest is given. An NQR line leaves out the hyperfine field of that order, which would split it.", "The remaining notes are on the crystal's structure and ground state.", "A non-collinear magnetic order, of which none was calculated, may be lower.", "r²SCAN can give a metal moments that are too large, or that the real one lacks, and can choose the wrong order.", "r²SCAN's large moments on Mn made several metals' volumes over 5% too large in our tests."], "caution": "Some of these results are doubtful; see the notes after them.", "values": {"sites": {"Sc": {"Vzz_1e21_V_per_m2": 1.48, "asymmetry": 0.44, "isotope": "45Sc", "quadrupole_coupling_size_MHz": 7.89, "highest_NQR_line_MHz": 1.66}, "Mn1": {"Vzz_1e21_V_per_m2": -2.38, "asymmetry": 0.66, "isotope": "55Mn", "quadrupole_coupling_size_MHz": 19.0, "highest_NQR_line_MHz": 5.32}, "Mn2": {"Vzz_1e21_V_per_m2": -2.62, "asymmetry": 0.55, "isotope": "55Mn", "quadrupole_coupling_size_MHz": 20.9, "highest_NQR_line_MHz": 5.96}, "Mn3": {"Vzz_1e21_V_per_m2": 4.45, "asymmetry": 0.13, "isotope": "55Mn", "quadrupole_coupling_size_MHz": 35.5, "highest_NQR_line_MHz": 10.6}, "Mn4": {"Vzz_1e21_V_per_m2": 1.94, "asymmetry": 0.96, "isotope": "55Mn", "quadrupole_coupling_size_MHz": 15.5, "highest_NQR_line_MHz": 4.13}, "Mn5": {"Vzz_1e21_V_per_m2": -4.44, "asymmetry": 0.48, "isotope": "55Mn", "quadrupole_coupling_size_MHz": 35.4, "highest_NQR_line_MHz": 10.2}, "Mn6": {"Vzz_1e21_V_per_m2": 2.61, "asymmetry": 0.98, "isotope": "55Mn", "quadrupole_coupling_size_MHz": 20.8, "highest_NQR_line_MHz": 5.53}, "Mn7": {"Vzz_1e21_V_per_m2": 2.07, "asymmetry": 1.0, "isotope": "55Mn", "quadrupole_coupling_size_MHz": 16.5, "highest_NQR_line_MHz": 4.36}, "Mn8": {"Vzz_1e21_V_per_m2": -4.09, "asymmetry": 0.1, "isotope": "55Mn", "quadrupole_coupling_size_MHz": 32.7, "highest_NQR_line_MHz": 9.78}, "Mn9": {"Vzz_1e21_V_per_m2": -3.93, "asymmetry": 0.72, "isotope": "55Mn", "quadrupole_coupling_size_MHz": 31.3, "highest_NQR_line_MHz": 8.68}, "Mn10": {"Vzz_1e21_V_per_m2": 2.56, "asymmetry": 0.71, "isotope": "55Mn", "quadrupole_coupling_size_MHz": 20.4, "highest_NQR_line_MHz": 5.66}, "Mn11": {"Vzz_1e21_V_per_m2": -3.84, "asymmetry": 0.4, "isotope": "55Mn", "quadrupole_coupling_size_MHz": 30.6, "highest_NQR_line_MHz": 8.92}, "B": {"Vzz_1e21_V_per_m2": -0.96, "asymmetry": 0.61, "Vzz_axis": "at 33° to its shortest bond (to Mn)", "isotope": "11B", "quadrupole_coupling_size_MHz": 0.938, "highest_NQR_line_MHz": 0.498}}}, "structure": {"cell": {"a": 4.837, "b": 6.442, "c": 6.624, "alpha": 84.06, "beta": 68.61, "gamma": 71.34}, "sites": [["Sc", "1a", 0, 0, 0], ["Mn", "1a", 0.0017, 0.6556, 0.3664], ["Mn", "1a", 0.0097, 0.3741, 0.6641], ["Mn", "1a", 0.0096, 0.4982, 0.0267], ["Mn", "1a", 0.0144, 0, 0.5263], ["Mn", "1a", 0.3168, 0.2145, 0.2168], ["Mn", "1a", 0.3528, 0.6355, 0.6549], ["Mn", "1a", 0.4922, 0.0036, 0.5284], ["Mn", "1a", 0.499, 0.7731, 0.2168], ["Mn", "1a", 0.5341, 0.2373, 0.7948], ["Mn", "1a", 0.6618, 0.3463, 0.3603], ["Mn", "1a", 0.6946, 0.7756, 0.8073], ["B", "1a", 0.5259, 0.4832, 0.0249]], "relaxed_in": "r²SCAN", "starting_structure": "a calculated one from the Alexandria database"}, "ground_state": {"method": "r²SCAN", "program": "dft", "energy_above_hull_meV_per_atom": 128, "magnetic_order": "antiferromagnetic"}, "notes_on_the_results": {"notes": ["By Löwdin's projections, B's p orbital along the axis of Vzz holds 1.12 electrons, and the two across it 1.01 each on average. These counts move charge from anions to cations, so they compare only between sites with like neighbours, and to about 0.03 electron. In our tests an imbalance of under 0.2 electron followed the gradient poorly.", "At Sc, Mn1, Mn2, Mn3, Mn4, Mn5, Mn6, Mn7, Mn8, Mn9, Mn10 and Mn11, a coarser mesh of k-points may change the gradient by up to a quarter, or by 0.04 × 10²¹ V/m² where it is small.", "Where the asymmetry is near 1, Vzz's sign and axis say little.", "The remaining notes are on the crystal's structure and ground state.", "The crystal's relaxation began in space group C2/m with 13 atoms in the primitive cell, and didn't keep that symmetry."]}, "run_times": {"this_property": ["r²SCAN single point with electric field gradients, 2 runs (26 atoms, spin-polarised): 12 min (196 k-points) and 18 min (280 k-points) on 16 vCPUs (Intel Xeon).", "r²SCAN single point (26 atoms, 280 k-points, spin-polarised): 18 min on 16 vCPUs (Intel Xeon).", "Together these used 13 vCPU-hours."]}}